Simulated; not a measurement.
{"series": "Si adatoms on free-standing monolayers", "what_changes": "the monolayer", "about": "These values are gathered from the members' own records, and the series may have further members that aren't given here. A pair of members is compared in the methods that have both. The methods disagree on it if two put it in opposite orders, each by more than any stated margin, and it's otherwise too close to tell if one is within that margin. Signs are counted likewise. A percentage is null where the mean size is within the margin. Agreement between methods doesn't show that they're right.", "quantities": [{"quantity": "barrier for hopping, in the easiest direction, in eV", "methods_and_checks": ["Plane-wave PAW in the DFT code. Sites and paths were searched on a learned potential that was corrected to each member's first method, and were converged in every semilocal one, while any hybrid's values are single points. A barrier for hopping is the highest saddle on the lowest route that was found from the adatom's lowest site to a copy of it, less that site's energy. On flat faces, mostly of metals, r²SCAN+rVV10's barriers have a median error of 26% against 87 measurements, which misses our mark of 20%. Only 9 of them weren't on metals."], "members": [{"member": "graphene", "r²SCAN+rVV10": 0.029, "rev-vdW-DF2": 0.065, "PBEsol": 0.067}, {"member": "monolayer 1T-HfSe₂", "note": "Its own record lists a doubt.", "r²SCAN+rVV10": 0.573, "rev-vdW-DF2": 0.553, "PBEsol": 0.606, "HSE06": 0.577}, {"member": "monolayer 1T-HfS₂", "note": "Its own record lists a doubt.", "r²SCAN+rVV10": 0.514, "rev-vdW-DF2": 0.513, "PBEsol": 0.583, "HSE06": 0.529}, {"member": "monolayer 1T-PtS₂", "note": "Its own record lists a doubt.", "r²SCAN+rVV10": 0.233, "rev-vdW-DF2": 0.226, "PBEsol": 0.282, "HSE06": 0.193}, {"member": "monolayer 1T-SnS₂", "note": "Its own record lists a doubt.", "r²SCAN+rVV10": 0.327, "rev-vdW-DF2": 0.363, "PBEsol": 0.424, "HSE06": 0.345}, {"member": "monolayer 1T-ZrS₂", "note": "Its own record lists a doubt.", "r²SCAN+rVV10": 0.565, "rev-vdW-DF2": 0.529, "PBEsol": 0.603, "HSE06": 0.582}, {"member": "monolayer MoSe₂", "note": "Its own record lists a doubt.", "r²SCAN+rVV10": 0.204, "HSE06": 0.183}, {"member": "monolayer MoS₂", "note": "Its own record lists a doubt.", "r²SCAN+rVV10": 0.236, "rev-vdW-DF2": 0.203, "HSE06": 0.218}, {"member": "monolayer MoTe₂", "note": "Its own record lists a doubt.", "r²SCAN+rVV10": 0.119, "PBEsol": 0.109, "HSE06": 0.091}, {"member": "monolayer WSe₂", "note": "Its own record lists a doubt.", "r²SCAN+rVV10": 0.379, "HSE06": 0.39}, {"member": "monolayer WS₂", "note": "Its own record lists a doubt.", "r²SCAN+rVV10": 0.397, "rev-vdW-DF2": 0.292, "PBEsol": 0.217, "HSE06": 0.414}, {"member": "monolayer h-BN", "r²SCAN+rVV10": 0.431, "rev-vdW-DF2": 0.42, "PBEsol": 0.573, "HSE06": 0.404}], "agreement": {"margin": 0.02, "all methods": {"on_each_member's_sign": {"agree": 12, "disagree": 0}, "on_each_pair's_order": {"agree": 54, "disagree": 3, "too_close_to_tell": 7}}, "HSE06 against r²SCAN+rVV10": {"on_each_member's_sign": {"agree": 11, "disagree": 0}, "on_each_pair's_order": {"agree": 49, "disagree": 0, "too_close_to_tell": 6}, "mean_difference": -0.00473, "mean_absolute_difference_as_percent_of_the_mean_size": 5.4, "mean_absolute_difference_in_changes_between_members_as_percent_of_their_mean_size": 14.0}, "rev-vdW-DF2 against r²SCAN+rVV10": {"on_each_member's_sign": {"agree": 9, "disagree": 0}, "on_each_pair's_order": {"agree": 32, "disagree": 1, "too_close_to_tell": 3}, "mean_difference": -0.0157, "mean_absolute_difference_as_percent_of_the_mean_size": 8.6, "mean_absolute_difference_in_changes_between_members_as_percent_of_their_mean_size": 22.4}, "PBEsol against r²SCAN+rVV10": {"on_each_member's_sign": {"agree": 9, "disagree": 0}, "on_each_pair's_order": {"agree": 31, "disagree": 2, "too_close_to_tell": 3}, "mean_difference": 0.0307, "mean_absolute_difference_as_percent_of_the_mean_size": 20.6, "mean_absolute_difference_in_changes_between_members_as_percent_of_their_mean_size": 40.5}}}, {"quantity": "adsorption energy, in eV", "methods_and_checks": ["Plane-wave PAW in the DFT code. Sites and paths were searched on a learned potential that was corrected to each member's first method, and were converged in every semilocal one, while any hybrid's values are single points. An adsorption energy is from the clean slab and the free atom, and is negative where the atom binds. Against 26 measured adsorption energies of metal atoms, nearly all on metals, r²SCAN+rVV10's median error is 26% (0.53 eV; always guessing the measured median gives 15%), and it binds too strongly in 21. That misses our mark of 10%."], "members": [{"member": "graphene", "r²SCAN+rVV10": -0.541, "rev-vdW-DF2": -0.674, "PBEsol": -0.829}, {"member": "monolayer 1T-HfSe₂", "note": "Its own record lists a doubt.", "r²SCAN+rVV10": -2.298, "rev-vdW-DF2": -2.673, "PBEsol": -3.211, "HSE06+D3(BJ)": -2.351}, {"member": "monolayer 1T-HfS₂", "note": "Its own record lists a doubt.", "r²SCAN+rVV10": -2.319, "rev-vdW-DF2": -2.721, "PBEsol": -3.249, "HSE06+D3(BJ)": -2.28}, {"member": "monolayer 1T-PtSe₂", "note": "Its own record lists a doubt, and the adatom is only metastable on the surface. A rearranged structure has an adsorption energy of -4.45 eV in r²SCAN+rVV10.", "r²SCAN+rVV10": -2.697, "rev-vdW-DF2": -2.821, "PBEsol": -3.244, "HSE06+D3(BJ)": -2.943}, {"member": "monolayer 1T-PtS₂", "note": "Its own record lists a doubt.", "r²SCAN+rVV10": -2.17, "rev-vdW-DF2": -2.329, "PBEsol": -2.607, "HSE06+D3(BJ)": -2.188}, {"member": "monolayer 1T-SnS₂", "note": "Its own record lists a doubt.", "r²SCAN+rVV10": -2.667, "rev-vdW-DF2": -3.254, "PBEsol": -3.462, "HSE06+D3(BJ)": -2.628}, {"member": "monolayer 1T-ZrS₂", "note": "Its own record lists a doubt.", "r²SCAN+rVV10": -2.843, "rev-vdW-DF2": -3.191, "PBEsol": -3.697, "HSE06+D3(BJ)": -2.755}, {"member": "monolayer MoSe₂", "note": "Its own record lists a doubt.", "r²SCAN+rVV10": -1.348, "rev-vdW-DF2": -1.343, "PBEsol": -1.582, "HSE06+D3(BJ)": -1.522}, {"member": "monolayer MoS₂", "note": "Its own record lists a doubt.", "r²SCAN+rVV10": -1.523, "rev-vdW-DF2": -1.531, "PBEsol": -1.775, "HSE06+D3(BJ)": -1.662}, {"member": "monolayer MoTe₂", "note": "Its own record lists a doubt.", "r²SCAN+rVV10": -1.396, "rev-vdW-DF2": -1.37, "PBEsol": -1.64, "HSE06+D3(BJ)": -1.599}, {"member": "monolayer WSe₂", "note": "Its own record lists a doubt.", "r²SCAN+rVV10": -1.195, "rev-vdW-DF2": -1.195, "PBEsol": -1.293, "HSE06+D3(BJ)": -1.382}, {"member": "monolayer WS₂", "note": "Its own record lists a doubt.", "r²SCAN+rVV10": -1.315, "rev-vdW-DF2": -1.329, "PBEsol": -1.415, "HSE06+D3(BJ)": -1.467}, {"member": "monolayer h-BN", "r²SCAN+rVV10": -0.739, "rev-vdW-DF2": -0.743, "PBEsol": -0.856, "HSE06+D3(BJ)": -0.787}], "agreement": {"margin": 0.02, "all methods": {"on_each_member's_sign": {"agree": 13, "disagree": 0}, "on_each_pair's_order": {"agree": 72, "disagree": 4, "too_close_to_tell": 2}}, "rev-vdW-DF2 against r²SCAN+rVV10": {"on_each_member's_sign": {"agree": 13, "disagree": 0}, "on_each_pair's_order": {"agree": 75, "disagree": 2, "too_close_to_tell": 1}, "mean_difference": -0.163, "mean_absolute_difference_as_percent_of_the_mean_size": 9.5, "mean_absolute_difference_in_changes_between_members_as_percent_of_their_mean_size": 24.6}, "PBEsol against r²SCAN+rVV10": {"on_each_member's_sign": {"agree": 13, "disagree": 0}, "on_each_pair's_order": {"agree": 76, "disagree": 1, "too_close_to_tell": 1}, "mean_difference": -0.447, "mean_absolute_difference_as_percent_of_the_mean_size": 25.2, "mean_absolute_difference_in_changes_between_members_as_percent_of_their_mean_size": 41.2}, "HSE06+D3(BJ) against r²SCAN+rVV10": {"on_each_member's_sign": {"agree": 12, "disagree": 0}, "on_each_pair's_order": {"agree": 64, "disagree": 2}, "mean_difference": -0.0878, "mean_absolute_difference_as_percent_of_the_mean_size": 6.2, "mean_absolute_difference_in_changes_between_members_as_percent_of_their_mean_size": 15.9}}}]}